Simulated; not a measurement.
{"formula": "Pd13Te3", "space_group": "Fd-3m", "property": "relaxed structure and formation energy", "method": {"name": "r²SCAN", "program": "our DFT code", "known_error": "On alloys and other crystals with few anions or none in our tests, it missed measured formation enthalpies by 0.05 eV per atom and volumes by 1.5% on average. Its competing phases and elements may have used one too. Put on one zero, their energies agreed within 0.13 meV per atom in nine of ten, but about one magnetic run in fifty ended in another state."}, "notes": ["A learned potential took the relaxation's first steps, and DFT finished it. No distortion of lower symmetry was looked for, except any that an order of spins or orbitals brings, so the crystal may be unstable against one.", "The values with spin–orbit coupling rest on a further run, with no atom moved. All the others leave it out. In our tests on six compounds, our DFT code and VASP differed by 0.01 eV per atom on average in the coupling's effect on the formation energy.", "The hull is built from a list of measured and predicted phases of these elements, in the same method. Most of those were relaxed by a learned potential and then loosely by DFT, which in a few left the potential's cell as it was.", "In our tests the cohesive energies of 22 transition metals missed by 0.4 eV per atom on average, and a compound carries its elements' errors in proportion.", "The states at the Fermi level are averaged over about 0.1 eV.", "A label such as Pd1 counts that element's sites, in the structure's order.", "The formation energy is relative to fcc Pd (ferromagnetic in r²SCAN, unlike the real metal; the moments lower that metal by about 10 meV per Pd atom) and trigonal Te.", "Our list of phases has no other structure of this formula, so none was compared."], "values": {"formation_energy_eV_per_atom": -0.216, "energy_above_hull_meV_per_atom": 9, "cohesive_energy_eV_per_atom": 3.97, "band_gap_eV": 0.0, "states_at_fermi_level_per_eV_per_atom": 0.54, "unenhanced_sommerfeld_coefficient_mJ_per_K2_per_mol_of_atoms": 1.27, "density_g_per_cm3": 11.22, "volume_Å3_per_atom": 16.34, "magnetic_order": "none", "formation_energy_with_spin_orbit_eV_per_atom": -0.206, "band_gap_with_spin_orbit_eV": 0.0, "states_at_fermi_level_with_spin_orbit_per_eV_per_atom": 0.54, "dimensions_of_bonding": 3, "is_polar": false, "nearest_neighbours_Å": {"Pd–Te": 2.54}, "neighbours": {"Pd1": "4 Te at 2.77 Å and 10 Pd (4 at 3.00 and 6 at 3.03 Å) [PdTe₄ tetrahedron]", "Pd2": "2 Te at 2.77 Å and 12 Pd (6 at 2.87 and 6 at 3.07 Å)", "Pd3": "1 Te at 2.54 Å and 10 Pd at 2.77 to 3.07 Å [3 more Te at 3.34 Å]", "Pd4": "2 Te at 2.68 Å and 11 Pd at 2.77 to 3.21 Å [1 more Te at 3.36 Å]", "Te1": "8 Pd (4 at 2.54 and 4 at 2.77 Å) [TePd₈ cube]", "Te2": "8 Pd (6 at 2.68 and 2 at 2.77 Å) [TePd₈ cube]"}, "lowest_mixture_of_other_formulas": [{"formula": "Pd5Te", "space_group": "C2/m", "share_of_atoms": 0.911, "formation_energy_eV_per_atom": -0.208, "structure_is_by_analogy": true}, {"formula": "Pd3Te2", "space_group": "R32", "share_of_atoms": 0.089, "formation_energy_eV_per_atom": -0.398, "structure_is_from": "OQMD"}], "energy_above_that_mixture_meV_per_atom": 9}, "measured": ["Measured at an unlisted temperature: a = 12.668 Å (Janetzky and Harbrecht, Zeitschrift für anorganische und allgemeine Chemie 632, 837, 2006; COD 1528604). The relaxed volume is 2.9% larger. In the measured cell, the relaxed fractional coordinates put every atom within 0.02 Å of its measured place.", "Measured: volume 15.88 Å³/atom (diffraction)."], "structure": {"origin_choice": 2, "cell": {"a": 12.788}, "sites": [["Pd", "8a", 0.125, 0.125, 0.125], ["Pd", "16d", 0.5, 0.5, 0.5], ["Pd", "32e", 0.2605, 0.2605, 0.2605], ["Pd", "48f", 0.3623, 0.125, 0.125], ["Te", "8b", 0.375, 0.375, 0.375], ["Te", "16c", 0, 0, 0]], "relaxed_in": "r²SCAN", "before_relaxation": {"source": "a measured one from the Crystallography Open Database", "space_group": "Fd-3m", "origin_choice": 2, "cell": {"a": 12.668}, "sites": [["Pd", "8a", 0.125, 0.125, 0.125], ["Pd", "16d", 0.5, 0.5, 0.5], ["Pd", "32e", 0.2597, 0.2597, 0.2597], ["Pd", "48f", 0.3629, 0.125, 0.125], ["Te", "8b", 0.375, 0.375, 0.375], ["Te", "16c", 0, 0, 0]]}}, "notes_on_the_results": {"notes": ["Through its 1 to 4 Te, each Pd shares edges with 0 to 6 Pd, and corners with 7 to 16 Pd (Pd–Te–Pd 71 to 180°).", "The relaxed crystal is itself among the listed phases, one from the Materials Project, and the Materials Project or the COD lists a sample in its space group.", "No lower state came from starting with parallel spins."]}, "run_times": {"relaxation_and_ground_state": ["The learned potential PET-MAD, first guess at the structure, which DFT may not use (32 atoms): 9 s on 4 vCPUs (AMD EPYC).", "Our DFT code, r²SCAN single point, 2 runs (32 atoms): 15 s (4×4×4 k-mesh, light settings) and 24 s (16 k-points, spin-polarised) on 4 vCPUs.", "Our DFT code, r²SCAN single point, 3 runs (32 atoms): from 15 s (4×4×4 k-mesh, spin-polarised, light settings) to 18 s (6×6×6 k-mesh) on 16 vCPUs (AMD EPYC), summing to 50 s.", "Our DFT code, r²SCAN relaxation (32 atoms, 4×4×4 k-mesh, 4 steps): 15 s on 16 vCPUs (AMD EPYC).", "Our DFT code, r²SCAN single point with band energies (32 atoms, 5×5×5 k-mesh, bands at 32 k-points): 29 s on 16 vCPUs (AMD EPYC).", "Our DFT code, r²SCAN single point with density of states (32 atoms, 4×4×4 k-mesh, 8×8×8 k-mesh for the density of states): 22 s on 16 vCPUs (AMD EPYC).", "Our DFT code, r²SCAN+SOC single point with density of states (32 atoms, 4×4×4 k-mesh, 8×8×8 k-mesh for the density of states): 81 s on 16 vCPUs (AMD EPYC).", "Together these used 56 vCPU-minutes."]}}